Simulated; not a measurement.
{"formula": "LaH2", "space_group": "Fm-3m", "property": "relaxed structure and ground state", "method": {"name": "B3LYP", "program": "dft", "in_general": "The crystal is relaxed with density functional theory in a plane-wave PAW code, using B3LYP, a hybrid functional that was fitted to molecules, with a fifth of exact exchange, with spin. DFT starts from a learned potential's guess (PET-MAD or PET-OMat) where that lies near the starting structure, and from the starting structure too where the guess goes far. A few collinear magnetic orders are tried wherever a moment survives, and the relaxation keeps the starting symmetry unless such an order lowers it. All this is at 0 K, for perfectly ordered crystals, without zero-point energy, spin–orbit coupling, a Hubbard U or long-range dispersion forces. Here r²SCAN relaxes each crystal first and searches its magnetic orders. B3LYP then relaxes it again on a coarser k-mesh, and its energy is corrected to the usual mesh by the change that r²SCAN shows between the two. In HSE06, where we tested it, that leaves an error of about 2 meV per atom in an insulator, and up to 20 in a metal. Where both functionals give a crystal no moments and a gap of over 0.15 eV, and r²SCAN shows that the coarser mesh displaces its structure, that is corrected in the same way."}, "notes": ["B3LYP began from r²SCAN's result, and ran on a coarser k-mesh. Its energy is corrected to the usual mesh by the change that r²SCAN shows between the two, which in a metal leaves it uncertain by 5 to 20 meV per atom."], "values": {"volume_Å3_per_atom": 15.54, "density_g_per_cm3": 5.02, "formation_energy_eV_per_atom": -0.749, "band_gap_eV": 0.0, "magnetic_order": "none"}, "structure": {"cell": {"a": 5.714}, "sites": [["La", "4a", 0, 0, 0], ["H", "8c", 0.25, 0.25, 0.25]], "relaxed_in": "B3LYP", "starting_structure": "a measured one from the Crystallography Open Database", "before_relaxation": {"space_group": "Fm-3m", "cell": {"a": 5.658}, "sites": [["La", "4a", 0, 0, 0], ["H", "8c", 0.25, 0.25, 0.25]]}}, "measured": ["Measured at an unlisted temperature: a = 5.658 Å (Zeitschrift für Physikalische Chemie (Frankfurt Am Main) 114, 45, 1979; COD 1538926). The relaxed volume is 3.0% larger."], "notes_on_the_results": {"notes": ["Relaxed LaH₂: space group Fm-3m, 3 atoms in the primitive cell, 15.54 Å³ per atom, 5.02 g/cm³", "Neighbours: La has 8 H at 2.47 Å [LaH₈ cube]. H has 4 La at 2.47 Å.", "Formation energy: −0.749 eV per atom, from double hcp La (space group P6_3/mmc) and H₂ molecules.", "Magnetism: no moments. No lower state with moments came from a search in r²SCAN.", "r²SCAN had relaxed the crystal to 15.16 Å³ per atom.", "Band gap (B3LYP): none, so it is a metal."]}, "run_times": {"this_calculation": ["r²SCAN single point, 6 runs (3 atoms): from 4 s (9×9×9 k-mesh, light settings) to 6 s (17×17×17 k-mesh) on 4 vCPUs, summing to 29 s.", "r²SCAN relaxation, 2 runs (3 atoms): 3 s (9×9×9 k-mesh, 4 steps) and 10 s (17×17×17 k-mesh, 5 steps) on 4 vCPUs (AMD EPYC).", "B3LYP relaxation (3 atoms, 8×8×8 k-mesh, 4 steps): 45 s on 16 vCPUs (Intel Xeon).", "Together these used 15 vCPU-minutes."]}}